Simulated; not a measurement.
{"material": "ZrSSe on PdSe₂", "family": "stacked monolayers of transition-metal dichalcogenides", "design": {"first": "PdSe2", "second": "ZrSSe"}, "what": "The band offsets of one monolayer on another. The barrier for an electron is the second sheet's conduction edge less the first's, and for a hole the first's valence edge less the second's. Where a sheet's two faces are of different elements, the one named last faces the other sheet. A polar sheet's free structure may be given either way up. No sheet's stability was tested. Structures are Cartesian, in Å.", "method": "The programs are VASP 6.6.1 (our patched build r9) and our DFT code, both without spin polarisation. Each free sheet is relaxed in r²SCAN+rVV10 in VASP, within its structure type, after a rough relaxation in PBEsol. Its band edges against the vacuum are from HSE06 in VASP, plus a shift by spin–orbit coupling. Its r²SCAN edges, which are given for comparison, are also VASP's, without the coupling. For PdSe₂, the spin–orbit shift is from r²SCAN in VASP. For ZrSSe, the spin–orbit shift is from r²SCAN in VASP. The rise in the vacuum level across ZrSSe is from HSE06 in VASP, without the coupling. A slightly strained common cell gives the spacing, the binding and the dipole that joining makes, which is added to the offsets. The stack is relaxed in r²SCAN+rVV10 in VASP, with no dipole correction, and then in our DFT code, with a dipole correction, to forces of 0.03 eV/Å. Its binding and dipole are from single points in r²SCAN+rVV10 in our DFT code, with a dipole correction and without spin–orbit coupling. The common cell stands for a twisted or incommensurate stack, on which the spacing and binding depend. The sheets' mixing of states and screening of each other are left out, as are excitons, and an alloy is one ordered cell. The check against measurements used only VASP, with spin–orbit shifts from r²SCAN, so the steps in our DFT code are untested against measurement.", "check_against_measurements": {"summary": "Five measured barriers for electrons, all between dichalcogenides of Mo, W or Pt, were missed by 0.07 eV on average, and the difference between two that share a sheet by 0.13 eV, against 0.29 for predicting no change. Three are differences of excitons' energies that neglect their binding, so are probably too small (Baranowski 2017, Catanzaro 2023, Zhao 2024), one is converted from a valence offset (Li 2021, with Goryca 2019's gaps), and the only one from tunnelling spectra was missed by 0.26 eV (Zhang 2025). No polar sheet, no sheet of Zr, Hf or Pd, and no gap or binding energy was checked.", "properties": {"barrier for electrons": {"bar": "missed, with only five measured junctions and four independent changes, where it asks for six of each (their error in a change was 0.13 eV, against 0.29 for predicting none)", "least_change_taken_as_resolved": "0.3 eV"}}, "failed": {"barrier for holes": "an error in a change of 1.12 eV, against a bar of 0.35 and 1.07 for predicting no change, mostly through three doubtful measurements among nine"}}, "caution": "Some of these results are doubtful; see the notes after them.", "first": {"name": "PdSe2", "formula": "PdSe2", "structure_type": "pentagons, like PdSe₂", "edges_against_the_facing_vacuum_eV": {"r2SCAN": {"valence": -5.602, "conduction": -3.962}, "HSE06": {"valence": -6.01, "conduction": -3.734}, "HSE06_with_spin_orbit_shift": {"valence": -6.001, "conduction": -3.749}}, "edges_in_this_cell's_zone": ["0.42 Å⁻¹ from Γ", "0.58 Å⁻¹ from Γ"], "gap_eV": 2.252, "least_direct_gap_eV": 2.351, "vacuum_rise_from_far_to_facing_side_eV": 0.0, "before_relaxing": {"symbols": ["Pd", "Pd", "Se", "Se", "Se", "Se"], "cell": [[5.7498, 0.0, 0.0], [0.0, 5.8793, 0.0], [0.0, 0.0, 15.3986]], "positions": [[0.0, 0.0, 7.6993], [2.8749, 2.93965, 7.6993], [2.242422, -0.67612, 7.0], [-2.242422, 0.67612, 8.3986], [0.632478, 2.26353, 7.0], [-0.632478, -2.26353, 8.3986]]}, "relaxed": {"symbols": ["Pd", "Pd", "Se", "Se", "Se", "Se"], "cell": [[5.646176, 0.0, 0.0], [0.0, 5.847984, 0.0], [0.0, 0.0, 15.520992]], "positions": [[0.0, 0.0, 7.760496], [2.823088, 2.923992, 7.760496], [2.21653, 5.15414, 7.0], [3.429645, 0.693845, 8.520992], [0.606557, 2.230148, 7.0], [5.039618, 3.617837, 8.520992]]}}, "second": {"name": "ZrSSe", "formula": "ZrSeS", "structure_type": "octahedra, like CdI₂", "edges_against_the_facing_vacuum_eV": {"r2SCAN": {"valence": -6.253, "conduction": -5.174}, "HSE06": {"valence": -6.505, "conduction": -5.016}, "HSE06_with_spin_orbit_shift": {"valence": -6.389, "conduction": -5.012}}, "edges_in_this_cell's_zone": ["Γ", "M"], "gap_eV": 1.376, "least_direct_gap_eV": 1.981, "vacuum_rise_from_far_to_facing_side_eV": 0.084, "before_relaxing": {"symbols": ["S", "Zr", "Se"], "cell": [[3.6751, 0.0, 0.0], [-1.83755, 3.18273, 0.0], [0.0, 0.0, 17.151943]], "positions": [[-0.0, 2.12182, 7.0], [0.0, 0.0, 8.450097], [1.83755, 1.06091, 10.151943]]}, "relaxed": {"symbols": ["S", "Zr", "Se"], "cell": [[3.73564, 0.0, 0.0], [-1.86782, 3.235159, 0.0], [0.0, 0.0, 17.006284]], "positions": [[-0.0, 2.156773, 7.0], [-0.0, 0.0, 8.38677], [1.86782, 1.078386, 10.006284]]}}, "alignment": "type II, with electrons in ZrSSe and holes in PdSe₂, 1.07 eV apart", "barriers_from_first_into_second_eV": {"electron": -1.185, "hole": 0.31}, "stack": {"principal_strains": [[0.0052, -0.0019], [0.0019, -0.0052]], "spacing_A": 3.19, "rigid_binding_meV_per_A2": 15.11, "rise_of_second_sheet_by_the_dipole_eV": 0.078, "before_relaxing": {"symbols": ["Pd", "Pd", "Se", "Se", "Se", "Se", "Pd", "Pd", "Se", "Se", "Se", "Se", "Pd", "Pd", "Se", "Se", "Se", "Se", "Pd", "Pd", "Se", "Se", "Se", "Se", "Pd", "Pd", "Se", "Se", "Se", "Se", "Pd", "Pd", "Se", "Se", "Se", "Se", "Pd", "Pd", "Se", "Se", "Se", "Se", "Pd", "Pd", "Se", "Se", "Se", "Se", "S", "Zr", "Se", "S", "Zr", "Se", "S", "Zr", "Se", "S", "Zr", "Se", "S", "Zr", "Se", "S", "Zr", "Se", "S", "Zr", "Se", "S", "Zr", "Se", "S", "Zr", "Se", "S", "Zr", "Se", "S", "Zr", "Se", "S", "Zr", "Se", "S", "Zr", "Se", "S", "Zr", "Se", "S", "Zr", "Se", "S", "Zr", "Se", "S", "Zr", "Se", "S", "Zr", "Se", "S", "Zr", "Se", "S", "Zr", "Se", "S", "Zr", "Se", "S", "Zr", "Se"], "cell": [[12.964086, 0.0, 0.0], [-3.202029, 20.442707, 0.0], [0.0, 0.0, 21.803276]], "positions": [[2.059757, 17.887369, 7.760496], [3.470392, 14.054361, 7.760496], [5.739172, 13.628905, 7.0], [1.201615, 14.479818, 8.520992], [3.804177, 16.363853, 7.0], [3.13661, 11.74487, 8.520992], [7.321542, 15.332031, 7.760496], [8.732178, 11.499023, 7.760496], [11.000957, 11.073567, 7.0], [6.4634, 11.92448, 8.520992], [9.065962, 13.808514, 7.0], [8.398395, 9.189532, 8.520992], [-0.380758, 12.776692, 7.760496], [1.029878, 8.943685, 7.760496], [3.298657, 8.518228, 7.0], [-1.2389, 9.369141, 8.520992], [1.363662, 11.253176, 7.0], [0.696095, 6.634194, 8.520992], [4.881028, 10.221354, 7.760496], [6.291664, 6.388346, 7.760496], [8.560443, 5.96289, 7.0], [4.022886, 6.813803, 8.520992], [6.625448, 8.697838, 7.0], [5.957881, 4.078855, 8.520992], [10.142814, 7.666015, 7.760496], [11.55345, 3.833008, 7.760496], [0.858143, 3.407551, 7.0], [9.284672, 4.258465, 8.520992], [11.887234, 6.142499, 7.0], [11.219667, 1.523517, 8.520992], [2.440514, 5.110677, 7.760496], [3.85115, 1.277669, 7.760496], [6.119929, 0.852213, 7.0], [1.582372, 1.703126, 8.520992], [4.184934, 3.587161, 7.0], [0.315338, 19.410886, 8.520992], [7.7023, 2.555338, 7.760496], [5.910907, 19.165038, 7.760496], [8.179686, 18.739582, 7.0], [3.642129, 19.590495, 8.520992], [9.44672, 1.031822, 7.0], [5.577124, 16.855547, 8.520992], [0.0, 0.0, 7.760496], [-1.791393, 16.6097, 7.760496], [0.477386, 16.184243, 7.0], [8.903914, 17.035157, 8.520992], [-1.457609, 18.919191, 7.0], [-2.125176, 14.300209, 8.520992], [7.904286, 16.895851, 14.803276], [6.82749, 18.754279, 13.416506], [5.743605, 16.895852, 11.796992], [-1.822323, 15.037423, 14.803276], [10.064967, 16.895852, 13.416506], [8.981082, 15.037424, 11.796992], [1.422243, 16.895851, 14.803276], [0.345447, 18.754279, 13.416506], [-0.738438, 16.895852, 11.796992], [4.65972, 15.037423, 14.803276], [3.582924, 16.895852, 13.416506], [2.499039, 15.037424, 11.796992], [7.897197, 13.178995, 14.803276], [6.820401, 15.037424, 13.416506], [5.736515, 13.178996, 11.796992], [11.134673, 11.320567, 14.803276], [10.057878, 13.178996, 13.416506], [8.973992, 11.320568, 11.796992], [1.415154, 13.178995, 14.803276], [0.338358, 15.037424, 13.416506], [-0.745527, 13.178996, 11.796992], [4.652631, 11.320567, 14.803276], [3.575835, 13.178996, 13.416506], [2.491949, 11.320568, 11.796992], [7.890107, 9.462139, 14.803276], [6.813311, 11.320568, 13.416506], [5.729426, 9.46214, 11.796992], [11.127584, 7.603712, 14.803276], [10.050788, 9.46214, 13.416506], [8.966903, 7.603712, 11.796992], [1.408064, 9.462139, 14.803276], [0.331268, 11.320568, 13.416506], [-0.752617, 9.46214, 11.796992], [4.645541, 7.603712, 14.803276], [3.568745, 9.46214, 13.416506], [2.48486, 7.603712, 11.796992], [7.883018, 5.745284, 14.803276], [6.806222, 7.603712, 13.416506], [5.722336, 5.745284, 11.796992], [11.120494, 3.886856, 14.803276], [10.043699, 5.745284, 13.416506], [8.959813, 3.886856, 11.796992], [1.400975, 5.745284, 14.803276], [0.324179, 7.603712, 13.416506], [12.204379, 5.745284, 11.796992], [4.638452, 3.886856, 14.803276], [3.561656, 5.745284, 13.416506], [2.47777, 3.886856, 11.796992], [7.875928, 2.028428, 14.803276], [6.799132, 3.886856, 13.416506], [5.715247, 2.028428, 11.796992], [11.113405, 0.17, 14.803276], [10.036609, 2.028428, 13.416506], [8.952724, 0.17, 11.796992], [1.393885, 2.028428, 14.803276], [0.317089, 3.886856, 13.416506], [12.19729, 2.028428, 11.796992], [4.631362, 0.17, 14.803276], [3.554566, 2.028428, 13.416506], [2.470681, 0.17, 11.796992], [4.66681, 18.754279, 14.803276], [6.792043, 0.17, 13.416506], [2.506128, 18.75428, 11.796992], [-1.815233, 18.754279, 14.803276], [0.31, 0.17, 13.416506], [8.988171, 18.75428, 11.796992]]}, "relaxed": {"symbols": ["Pd", "Pd", "Se", "Se", "Se", "Se", "Pd", "Pd", "Se", "Se", "Se", "Se", "Pd", "Pd", "Se", "Se", "Se", "Se", "Pd", "Pd", "Se", "Se", "Se", "Se", "Pd", "Pd", "Se", "Se", "Se", "Se", "Pd", "Pd", "Se", "Se", "Se", "Se", "Pd", "Pd", "Se", "Se", "Se", "Se", "Pd", "Pd", "Se", "Se", "Se", "Se", "S", "Zr", "Se", "S", "Zr", "Se", "S", "Zr", "Se", "S", "Zr", "Se", "S", "Zr", "Se", "S", "Zr", "Se", "S", "Zr", "Se", "S", "Zr", "Se", "S", "Zr", "Se", "S", "Zr", "Se", "S", "Zr", "Se", "S", "Zr", "Se", "S", "Zr", "Se", "S", "Zr", "Se", "S", "Zr", "Se", "S", "Zr", "Se", "S", "Zr", "Se", "S", "Zr", "Se", "S", "Zr", "Se", "S", "Zr", "Se", "S", "Zr", "Se", "S", "Zr", "Se"], "cell": [[12.964086, 0.0, 0.0], [-3.202029, 20.442707, 0.0], [0.0, 0.0, 21.840687]], "positions": [[2.116105, 17.861772, 7.837846], [3.529887, 14.050788, 7.658138], [5.800345, 13.629363, 6.889865], [1.262082, 14.427113, 8.457643], [3.818948, 16.370405, 6.92466], [3.215649, 11.752765, 8.397962], [7.372451, 15.303799, 7.723131], [8.799624, 11.499418, 7.669072], [11.058751, 11.058013, 6.88915], [6.528636, 11.926056, 8.402562], [9.133602, 13.814084, 6.943737], [8.460803, 9.214045, 8.469562], [-0.319815, 12.742586, 7.689008], [1.097696, 8.944463, 7.81733], [3.359281, 8.461678, 7.077022], [-1.198688, 9.412726, 8.472159], [1.41675, 11.205895, 6.930498], [0.764516, 6.691453, 8.708591], [4.949807, 10.197891, 7.720195], [6.373858, 6.379202, 7.839976], [8.635852, 5.95168, 7.035565], [4.135282, 6.848155, 8.663538], [6.677728, 8.651922, 6.989792], [6.062848, 4.098501, 8.673467], [10.210919, 7.656797, 7.808171], [11.620817, 3.82203, 8.008299], [0.944371, 3.383968, 7.348279], [9.327469, 4.289125, 8.604942], [11.980356, 6.09866, 7.188071], [11.223864, 1.5109, 8.737214], [2.510316, 5.114637, 8.069418], [3.909335, 1.251619, 8.076877], [6.14559, 0.867229, 7.189646], [1.638713, 1.674421, 8.873804], [4.200172, 3.549683, 7.296703], [0.42024, 19.353363, 8.74194], [7.763488, 2.543916, 7.912662], [5.978544, 19.146256, 7.840478], [8.279175, 18.757248, 7.173577], [3.7188, 19.54409, 8.59541], [9.509963, 1.025621, 7.143976], [5.604287, 16.806331, 8.441752], [0.050606, -0.009522, 8.074943], [-1.749129, 16.586921, 7.925524], [0.490605, 16.209364, 7.070677], [8.915438, 16.965494, 8.627538], [-1.417008, 18.924396, 7.286419], [-2.071663, 14.230937, 8.500178], [7.890948, 16.87272, 14.754491], [6.790526, 18.765686, 13.429729], [5.693208, 16.946799, 11.799826], [-1.869123, 15.026783, 14.696807], [10.021577, 16.906696, 13.327695], [8.924521, 15.069369, 11.689447], [1.367791, 16.871895, 14.779445], [0.301363, 18.756256, 13.42483], [-0.769347, 16.936991, 11.719716], [4.637869, 15.021218, 14.766707], [3.543671, 16.90202, 13.424169], [2.481411, 15.07635, 11.75033], [7.867783, 13.163971, 14.678212], [6.776645, 15.046928, 13.344598], [5.665862, 13.223397, 11.696257], [11.067619, 11.348295, 14.720691], [10.016134, 13.187198, 13.282669], [8.950303, 11.310864, 11.657815], [1.37417, 13.202046, 14.744098], [0.29353, 15.045337, 13.326507], [-0.759662, 13.172683, 11.705492], [4.650038, 11.32967, 14.705019], [3.529242, 13.188234, 13.353173], [2.425888, 11.324766, 11.755298], [7.835672, 9.500862, 14.699648], [6.766813, 11.332495, 13.257085], [5.665643, 9.446399, 11.674503], [11.062781, 7.646083, 14.807938], [10.001382, 9.467333, 13.340187], [8.944311, 7.563326, 11.752927], [1.390646, 9.488323, 14.78597], [0.288014, 11.325192, 13.386555], [-0.770676, 9.435926, 11.793932], [4.619916, 7.642427, 14.75612], [3.523974, 9.474368, 13.348515], [2.407459, 7.591387, 11.785336], [7.814662, 5.791216, 14.803565], [6.763221, 7.61914, 13.341119], [5.668456, 5.724086, 11.793223], [11.082978, 3.908416, 14.87201], [9.996976, 5.749268, 13.461724], [8.918456, 3.86414, 11.877936], [1.380582, 5.77024, 14.841318], [0.2722, 7.60894, 13.453154], [-0.815314, 5.732006, 11.840499], [4.588083, 3.904915, 14.827035], [3.516131, 5.759915, 13.418453], [2.416961, 3.896576, 11.810371], [7.811152, 2.027887, 14.860737], [6.749704, 3.891852, 13.458012], [5.670564, 2.035696, 11.812477], [11.073055, 0.154382, 14.869712], [9.99136, 2.031398, 13.511622], [8.919507, 0.209275, 11.828472], [1.371044, 2.039651, 14.856521], [0.277982, 3.901973, 13.477797], [12.153203, 2.048191, 11.883615], [4.583893, 0.166941, 14.81734], [3.512101, 2.042105, 13.435887], [2.404585, 0.193502, 11.839832], [4.629593, 18.754933, 14.819176], [6.749429, 0.177119, 13.440087], [2.460956, 18.772314, 11.814201], [-1.857181, 18.712846, 14.798397], [0.268689, 0.181155, 13.485067], [8.93798, 18.827237, 11.78992]]}}, "notes_on_the_results": {"warnings": ["In this cell PdSe₂ ripples by 0.5 Å from crest to trough, in r²SCAN+rVV10. The spacing is between the faces' mean heights, and the binding is against the sheets held in that shape."]}, "run_times": ["relaxation in r²SCAN+rVV10, in our DFT code (114 atoms): 142 s on 16 vCPUs (Intel Xeon).", "single point in r²SCAN+rVV10, in our DFT code, 3 runs (48 to 114 atoms): 40 to 75 s each on 16 vCPUs (AMD EPYC, Intel Xeon)."]}